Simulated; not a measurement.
{"formula": "SnV2WO8", "space_group": "Cmmm", "property": "effective masses", "method": {"name": "r²SCAN+U without spin–orbit coupling or phonons, as the bare bands' conductivity masses, averaged over each edge's carriers at 300 K", "program": "The DFT code and BoltzTraP2 26.3.1"}, "notes": ["A carrier's mass is the harmonic mean over directions.", "The distance to the next band is the least at one k-point, among the states within 0.1 eV of the edge.", "The moments are held in their order, which a real crystal may have lost at 300 K. Another order, even of nearly the same energy, can halve or double a heavy mass.", "These masses can depend strongly on the U, and with the same U two codes differed by a quarter in one of our tests. Real carriers in such a crystal may hop as small polarons, which are left out.", "The remaining notes are on the crystal's structure and ground state.", "In our tests on oxides, the gap in r²SCAN with a U missed measured ones by 0.5 eV on average, and was about as often too wide as too narrow.", "r²SCAN+U can choose the wrong magnetic order, or give one to a crystal that really has none."], "caution": "Some of these results are doubtful; see the notes after them.", "structure": {"cell": {"a": 6.482, "b": 6.604, "c": 6.205}, "sites": [["Sn", "2a", 0, 0, 0], ["V", "4l", 0, 0.5, 0.2509], ["W", "2d", 0, 0, 0.5], ["O", "4g", 0.3065, 0, 0], ["O", "4h", 0.2931, 0, 0.5], ["O", "8n", 0, 0.197, 0.269]], "relaxed_in": "r²SCAN+U (U = 1 eV on V and 3 eV on W)", "starting_structure": "a calculated one from the Alexandria database"}, "values": {"electron_mass_mₑ": 0.86, "electron_masses_by_direction_mₑ": {"along c": 0.57, "along b": 0.93, "along a": 1.6}, "electron_density_of_states_mass_mₑ": 0.89, "effective_density_of_conduction_states_at_300_K_per_cm3": 2.1e+19, "distance_to_the_next_conduction_band_of_its_spin_eV": 0.38, "hole_mass_mₑ": 3.3, "hole_masses_by_direction_mₑ": {"along b": 2.2, "along a": 2.5, "along c": 16}, "hole_density_of_states_mass_mₑ": 3.7, "effective_density_of_valence_states_at_300_K_per_cm3": 1.8e+20, "distance_to_the_next_valence_band_of_its_spin_eV": 0.13}, "ground_state": {"method": "r²SCAN+U", "program": "dft", "energy_above_hull_meV_per_atom": 63, "magnetic_order": "antiferromagnetic"}, "notes_on_the_results": {"notes": ["The gap of these bands, 0.41 eV, is well under HSE06's, 1.21, but HSE06 can overstate the gaps of such compounds, so either may be the nearer.", "The real crystal may be a metal, without these band edges.", "The magnetic cell is twice as large as the crystal's primitive cell. That folds the bands, so the next band can be the same one, brought from another wavevector."], "on_the_method": {"known_error": "We have no test on magnets or on bands as narrow as its holes', whose masses depend strongly on the functional and the U, and whose real carriers often hop as small polarons."}}, "run_times": {"this_property": ["r²SCAN+U single point with band energies, 5 runs (24 atoms, 320 k-points, spin-polarised): from 33 s (bands at 45 k-points) to 2.7 min (bands at 320 k-points) on 16 vCPUs, summing to 6.5 min.", "BoltzTraP2, band interpolation and Boltzmann transport (24 atoms, 12 bands, 347 irreducible k-points): 12 s on 4 vCPUs (AMD EPYC).", "Together these used 1.7 vCPU-hours."]}}